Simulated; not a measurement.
{"material": "amorphous Al₀.₇Ti₀.₃O₁.₂N₀.₃ on GaN", "family": "amorphous insulators on GaN and silicon carbide", "design": {"channel": "GaN", "host": "Al", "guest": "Ti", "share": 0.3, "nitrogen": 0.2}, "what": "one periodic stack of amorphous Al₀.₇Ti₀.₃O₁.₂N₀.₃ and GaN(0001), with two interfaces", "formula": "Al35Ga120Ti15H18N137O66", "method": "Quenched from the melt with the learned potential PET-MAD, and partly relaxed in r²SCAN with the channel's inner planes held. The barriers use this stack's line-up, HSE06 edges for the channel, and dielectric-dependent PBE0 edges for the vibrating glass. The channel is two mirrored halves, whose backs are capped with hydrogen and face each other across a gap.", "check_against_measurements": {"summary": "Barriers for holes were compared with 18 photoemission values from three groups, mostly of simple oxides on GaN. A change of insulator within one group's values was 0.63 eV off, against 1.03 eV for predicting no change, but among the metal oxides alone it was hardly better than predicting no change. Barriers for electrons failed the same check (1.6 eV off, no better than no change), and oxynitrides, the interface's own dipole and the other properties are unchecked.", "properties": {"barrier for holes": {"bar": "missed, with an error in a change of 0.63 eV, where 0.5 was allowed and predicting no change gives 1.03", "least_change_taken_as_resolved": "0.65 eV"}}, "failed": {"barrier for electrons": "an error in a change of 1.63 eV, against a bar of 0.50 and 1.60 for predicting no change"}}, "known_limit": "Against 12 measured cases on GaN and SiC, ten of this method's conduction edges were within about 0.8 eV, as often high as low. MgO's was about 3 eV too low, and that of an oxide of Al and Ti 1.5 eV too high. So a change in the barrier for electrons between insulators was no better than predicting none.", "caveats": ["By our own rule, a cell is partly crystallised if its cations' strongest Bragg peak is over half a perfect crystal's. Glassy ones have 0.15 to 0.4 of it, and some lie between.", "The hybrid's gaps of these glasses can miss those of real films by about 2 eV either way. Silica's is 9.9 eV against a measured 8.9 (Afanas'ev and Stesmans, 2000), and MgO's barriers on GaN are 2.3 eV for holes and 0.1 for electrons, against a measured 1.2 and 2.8 (Supardan and colleagues, 2019)."], "why_null": "On GaN, this method put the conduction edge about 3 eV too low for MgO, and 1.5 eV too high for an oxide of Al and Ti, so it gives no barrier for electrons for insulators like those.", "against_photoemission": "This very pair wasn't compared. In the check's Al₀.₆₄Ti₀.₃₆O₁.₆₈ on GaN, the insulator's conduction edge over the channel's valence edge is 1.55 eV above one group's measured value, and the barrier for holes is 0.66 eV above one group's measured value. Nitrogen moves the valence edge, and this design may miss by another amount.", "quench_ps": 13.8, "partly_crystallised": false, "strongest_bragg_peak_of_the_cations": 0.203, "barriers_ev": {"electrons": null, "holes": 0.61}, "r2scan_gap_at_one_k_point_ev": 1.305, "largest_force_left_ev_angstrom": 0.093, "structure_from_learned_potential": {"lattice_angstrom": [[9.567, 5.524, 0.0], [-9.567, 5.524, 0.0], [0.0, 0.0, 46.023]], "sites_fractional": [["Ga", 0.0006, 0.4986, 0.6112], ["Ga", 0.1683, 0.8342, 0.6103], ["Ga", 0.9973, 0.9954, 0.6093], ["Ga", 0.1676, 0.3323, 0.6122], ["Ga", 0.3344, 0.6665, 0.6125], ["Ga", 0.3342, 0.1678, 0.6072], ["Ga", 0.4963, 0.4963, 0.6072], ["Ga", 0.6602, 0.83, 0.6098], ["Ga", 0.4989, 0.0013, 0.6096], ["Ga", 0.6694, 0.3323, 0.6082], ["Ga", 0.834, 0.6634, 0.6084], ["Ga", 0.8365, 0.1647, 0.6109], ["N", 0.167, 0.6658, 0.5965], ["N", 0.3333, 1.0, 0.5952], ["N", 0.1637, 0.1635, 0.5958], ["N", 0.3314, 0.5001, 0.5957], ["N", 0.4971, 0.8342, 0.5959], ["N", 0.5035, 0.3332, 0.5947], ["N", 0.6653, 0.6648, 0.5952], ["N", 0.8312, 0.9966, 0.5959], ["N", 0.6694, 0.1649, 0.5958], ["N", 0.8355, 0.4977, 0.5949], ["N", 0.0004, 0.8311, 0.5955], ["N", 0.0008, 0.332, 0.5965], ["Ga", 0.1669, 0.6663, 0.5541], ["Ga", 0.3333, 0.9993, 0.553], ["Ga", 0.1656, 0.1666, 0.5534], ["Ga", 0.332, 0.5002, 0.5536], ["Ga", 0.4991, 0.8328, 0.5536], ["Ga", 0.501, 0.3336, 0.5524], ["Ga", 0.6667, 0.6668, 0.553], ["Ga", 0.8329, 0.9997, 0.5535], ["Ga", 0.6673, 0.166, 0.5534], ["Ga", 0.8345, 0.4997, 0.5529], ["Ga", 0.0006, 0.8333, 0.5532], ["Ga", 0.0003, 0.3333, 0.5541], ["N", 0.0, 0.5, 0.5393], ["N", 0.1667, 0.8333, 0.5393], ["N", 0.0, 0.0, 0.5393], ["N", 0.1667, 0.3333, 0.5393], ["N", 0.3333, 0.6667, 0.5393], ["N", 0.3333, 0.1667, 0.5393], ["N", 0.5, 0.5, 0.5393], ["N", 0.6667, 0.8333, 0.5393], ["N", 0.5, 0.0, 0.5393], ["N", 0.6667, 0.3333, 0.5393], ["N", 0.8333, 0.6667, 0.5393], ["N", 0.8333, 0.1667, 0.5393], ["Ga", 0.0, 0.5, 0.4968], ["Ga", 0.1667, 0.8333, 0.4968], ["Ga", 0.0, 0.0, 0.4968], ["Ga", 0.1667, 0.3333, 0.4968], ["Ga", 0.3333, 0.6667, 0.4968], ["Ga", 0.3333, 0.1667, 0.4968], ["Ga", 0.5, 0.5, 0.4968], ["Ga", 0.6667, 0.8333, 0.4968], ["Ga", 0.5, 0.0, 0.4968], ["Ga", 0.6667, 0.3333, 0.4968], ["Ga", 0.8333, 0.6667, 0.4968], ["Ga", 0.8333, 0.1667, 0.4968], ["N", 0.1667, 0.6667, 0.4829], ["N", 0.3333, 1.0, 0.4829], ["N", 0.1667, 0.1667, 0.4829], ["N", 0.3333, 0.5, 0.4829], ["N", 0.5, 0.8333, 0.4829], ["N", 0.5, 0.3333, 0.4829], ["N", 0.6667, 0.6667, 0.4829], ["N", 0.8333, 1.0, 0.4829], ["N", 0.6667, 0.1667, 0.4829], ["N", 0.8333, 0.5, 0.4829], ["N", 0.0, 0.8333, 0.4829], ["N", 1.0, 0.3333, 0.4829], ["Ga", 0.1667, 0.6667, 0.4403], ["Ga", 0.3333, 1.0, 0.4403], ["Ga", 0.1667, 0.1667, 0.4403], ["Ga", 0.3333, 0.5, 0.4403], ["Ga", 0.5, 0.8333, 0.4403], ["Ga", 0.5, 0.3333, 0.4403], ["Ga", 0.6667, 0.6667, 0.4403], ["Ga", 0.8333, 1.0, 0.4403], ["Ga", 0.6667, 0.1667, 0.4403], ["Ga", 0.8333, 0.5, 0.4403], ["Ga", 0.0, 0.8333, 0.4403], ["Ga", 1.0, 0.3333, 0.4403], ["N", 0.0, 0.5, 0.4264], ["N", 0.1667, 0.8333, 0.4264], ["N", 0.0, 0.0, 0.4264], ["N", 0.1667, 0.3333, 0.4264], ["N", 0.3333, 0.6667, 0.4264], ["N", 0.3333, 0.1667, 0.4264], ["N", 0.5, 0.5, 0.4264], ["N", 0.6667, 0.8333, 0.4264], ["N", 0.5, 0.0, 0.4264], ["N", 0.6667, 0.3333, 0.4264], ["N", 0.8333, 0.6667, 0.4264], ["N", 0.8333, 0.1667, 0.4264], ["Ga", 0.0, 0.5, 0.3839], ["Ga", 0.1667, 0.8333, 0.3839], ["Ga", 0.0, 0.0, 0.3839], ["Ga", 0.1667, 0.3333, 0.3839], ["Ga", 0.3333, 0.6667, 0.3839], ["Ga", 0.3333, 0.1667, 0.3839], ["Ga", 0.5, 0.5, 0.3839], ["Ga", 0.6667, 0.8333, 0.3839], ["Ga", 0.5, 0.0, 0.3839], ["Ga", 0.6667, 0.3333, 0.3839], ["Ga", 0.8333, 0.6667, 0.3839], ["Ga", 0.8333, 0.1667, 0.3839], ["N", 0.1667, 0.6667, 0.37], ["N", 0.3333, 1.0, 0.37], ["N", 0.1667, 0.1667, 0.37], ["N", 0.3333, 0.5, 0.37], ["N", 0.5, 0.8333, 0.37], ["N", 0.5, 0.3333, 0.37], ["N", 0.6667, 0.6667, 0.37], ["N", 0.8333, 1.0, 0.37], ["N", 0.6667, 0.1667, 0.37], ["N", 0.8333, 0.5, 0.37], ["N", 0.0, 0.8333, 0.37], ["N", 1.0, 0.3333, 0.37], ["H", 0.3333, 1.0, 0.3478], ["H", 0.1667, 0.1667, 0.3478], ["H", 0.3333, 0.5, 0.3478], ["H", 0.5, 0.8333, 0.3478], ["H", 0.6667, 0.6667, 0.3478], ["H", 0.6667, 0.1667, 0.3478], ["H", 0.8333, 0.5, 0.3478], ["H", 0.0, 0.8333, 0.3478], ["H", 1.0, 0.3333, 0.3478], ["Ga", 0.0041, 0.5041, 0.9998], ["Ga", 0.1664, 0.8383, 0.0002], ["Ga", 0.0029, 0.007, 0.9998], ["Ga", 0.1668, 0.3377, 0.0026], ["Ga", 0.3343, 0.6704, 0.0013], ["Ga", 0.332, 0.1757, 0.9996], ["Ga", 0.502, 0.5054, 0.0006], ["Ga", 0.668, 0.8389, 0.007], ["Ga", 0.4894, 0.004, 0.9958], ["Ga", 0.6611, 0.3342, 0.9992], ["Ga", 0.8364, 0.6713, 0.0013], ["Ga", 0.8291, 0.1756, 0.9979], ["N", 0.1683, 0.6714, 0.0144], ["N", 0.3294, 0.0067, 0.0136], ["N", 0.1673, 0.1727, 0.0154], ["N", 0.3363, 0.5054, 0.0146], ["N", 0.5004, 0.8404, 0.013], ["N", 0.4994, 0.339, 0.0146], ["N", 0.6709, 0.6732, 0.015], ["N", 0.8332, 0.0091, 0.0129], ["N", 0.6575, 0.1654, 0.0127], ["N", 0.8336, 0.5, 0.0129], ["N", 0.9991, 0.8381, 0.0142], ["N", 0.998, 0.3365, 0.014], ["Ga", 0.1663, 0.6671, 0.0566], ["Ga", 0.3333, 0.0013, 0.0559], ["Ga", 0.1678, 0.1673, 0.057], ["Ga", 0.3342, 0.5005, 0.0569], ["Ga", 0.4985, 0.835, 0.0567], ["Ga", 0.4997, 0.3333, 0.0565], ["Ga", 0.6673, 0.6661, 0.0576], ["Ga", 0.8357, 0.0035, 0.0566], ["Ga", 0.6649, 0.1661, 0.0553], ["Ga", 0.8332, 0.499, 0.056], ["Ga", 0.0005, 0.8343, 0.0565], ["Ga", 0.9995, 0.3336, 0.0564], ["N", 0.0, 0.5, 0.0703], ["N", 0.1667, 0.8333, 0.0703], ["N", 0.0, 0.0, 0.0703], ["N", 0.1667, 0.3333, 0.0703], ["N", 0.3333, 0.6667, 0.0703], ["N", 0.3333, 0.1667, 0.0703], ["N", 0.5, 0.5, 0.0703], ["N", 0.6667, 0.8333, 0.0703], ["N", 0.5, 0.0, 0.0703], ["N", 0.6667, 0.3333, 0.0703], ["N", 0.8333, 0.6667, 0.0703], ["N", 0.8333, 0.1667, 0.0703], ["Ga", 0.0, 0.5, 0.1129], ["Ga", 0.1667, 0.8333, 0.1129], ["Ga", 0.0, 0.0, 0.1129], ["Ga", 0.1667, 0.3333, 0.1129], ["Ga", 0.3333, 0.6667, 0.1129], ["Ga", 0.3333, 0.1667, 0.1129], ["Ga", 0.5, 0.5, 0.1129], ["Ga", 0.6667, 0.8333, 0.1129], ["Ga", 0.5, 0.0, 0.1129], ["Ga", 0.6667, 0.3333, 0.1129], ["Ga", 0.8333, 0.6667, 0.1129], ["Ga", 0.8333, 0.1667, 0.1129], ["N", 0.1667, 0.6667, 0.1268], ["N", 0.3333, 1.0, 0.1268], ["N", 0.1667, 0.1667, 0.1268], ["N", 0.3333, 0.5, 0.1268], ["N", 0.5, 0.8333, 0.1268], ["N", 0.5, 0.3333, 0.1268], ["N", 0.6667, 0.6667, 0.1268], ["N", 0.8333, 1.0, 0.1268], ["N", 0.6667, 0.1667, 0.1268], ["N", 0.8333, 0.5, 0.1268], ["N", 0.0, 0.8333, 0.1268], ["N", 1.0, 0.3333, 0.1268], ["Ga", 0.1667, 0.6667, 0.1693], ["Ga", 0.3333, 1.0, 0.1693], ["Ga", 0.1667, 0.1667, 0.1693], ["Ga", 0.3333, 0.5, 0.1693], ["Ga", 0.5, 0.8333, 0.1693], ["Ga", 0.5, 0.3333, 0.1693], ["Ga", 0.6667, 0.6667, 0.1693], ["Ga", 0.8333, 1.0, 0.1693], ["Ga", 0.6667, 0.1667, 0.1693], ["Ga", 0.8333, 0.5, 0.1693], ["Ga", 0.0, 0.8333, 0.1693], ["Ga", 1.0, 0.3333, 0.1693], ["N", 0.0, 0.5, 0.1832], ["N", 0.1667, 0.8333, 0.1832], ["N", 0.0, 0.0, 0.1832], ["N", 0.1667, 0.3333, 0.1832], ["N", 0.3333, 0.6667, 0.1832], ["N", 0.3333, 0.1667, 0.1832], ["N", 0.5, 0.5, 0.1832], ["N", 0.6667, 0.8333, 0.1832], ["N", 0.5, 0.0, 0.1832], ["N", 0.6667, 0.3333, 0.1832], ["N", 0.8333, 0.6667, 0.1832], ["N", 0.8333, 0.1667, 0.1832], ["Ga", 0.0, 0.5, 0.2257], ["Ga", 0.1667, 0.8333, 0.2257], ["Ga", 0.0, 0.0, 0.2257], ["Ga", 0.1667, 0.3333, 0.2257], ["Ga", 0.3333, 0.6667, 0.2257], ["Ga", 0.3333, 0.1667, 0.2257], ["Ga", 0.5, 0.5, 0.2257], ["Ga", 0.6667, 0.8333, 0.2257], ["Ga", 0.5, 0.0, 0.2257], ["Ga", 0.6667, 0.3333, 0.2257], ["Ga", 0.8333, 0.6667, 0.2257], ["Ga", 0.8333, 0.1667, 0.2257], ["N", 0.1667, 0.6667, 0.2396], ["N", 0.3333, 1.0, 0.2396], ["N", 0.1667, 0.1667, 0.2396], ["N", 0.3333, 0.5, 0.2396], ["N", 0.5, 0.8333, 0.2396], ["N", 0.5, 0.3333, 0.2396], ["N", 0.6667, 0.6667, 0.2396], ["N", 0.8333, 1.0, 0.2396], ["N", 0.6667, 0.1667, 0.2396], ["N", 0.8333, 0.5, 0.2396], ["N", 0.0, 0.8333, 0.2396], ["N", 1.0, 0.3333, 0.2396], ["H", 0.3333, 1.0, 0.2618], ["H", 0.1667, 0.1667, 0.2618], ["H", 0.3333, 0.5, 0.2618], ["H", 0.5, 0.8333, 0.2618], ["H", 0.6667, 0.6667, 0.2618], ["H", 0.6667, 0.1667, 0.2618], ["H", 0.8333, 0.5, 0.2618], ["H", 0.0, 0.8333, 0.2618], ["H", 1.0, 0.3333, 0.2618], ["Ti", 0.6535, 0.7847, 0.8958], ["O", 0.9811, 0.8943, 0.8045], ["O", 0.8376, 0.8376, 0.7485], ["O", 0.9372, 0.6654, 0.7622], ["Al", 0.1755, 0.5323, 0.7209], ["O", 0.7284, 0.4642, 0.703], ["Al", 0.049, 0.885, 0.6704], ["N", 0.2023, 0.9195, 0.7431], ["N", 0.4652, 0.6418, 0.879], ["O", 0.1393, 0.8139, 0.9607], ["Al", 0.9671, 0.7482, 0.8269], ["Ti", 0.2607, 0.1106, 0.7231], ["Ti", 0.4779, 0.7405, 0.6801], ["O", 0.9628, 0.7714, 0.7014], ["Ti", 0.3542, 0.0087, 0.7712], ["N", 0.315, 0.0817, 0.9097], ["O", 0.5227, 0.9003, 0.6972], ["O", 0.2038, 0.4995, 0.9092], ["Ti", 0.2755, 0.9196, 0.929], ["Al", 0.3634, 0.2538, 0.7967], ["O", 0.2228, 0.6575, 0.8531], ["O", 0.1364, 0.3917, 0.8544], ["N", 0.1729, 0.327, 0.6529], ["O", 0.3655, 0.1842, 0.7602], ["O", 0.0237, 0.0438, 0.962], ["Al", 0.4833, 0.6493, 0.7452], ["Ti", 0.9298, 0.09, 0.8854], ["O", 0.0702, 0.791, 0.9101], ["Al", 0.4745, 0.2139, 0.9327], ["N", 0.1899, 0.2023, 0.812], ["Al", 0.0662, 0.2546, 0.7348], ["O", 0.6028, 0.8331, 0.9284], ["Al", 0.6752, 0.1648, 0.6641], ["O", 0.3451, 0.3501, 0.8759], ["O", 0.7184, 0.9404, 0.8695], ["Al", 0.2743, 0.4657, 0.8793], ["O", 0.3457, 0.8623, 0.7991], ["O", 0.9584, 0.9553, 0.6501], ["O", 0.117, 0.1876, 0.9097], ["O", 0.8202, 0.2281, 0.9606], ["N", 0.1792, 0.8496, 0.652], ["Al", 0.6647, 0.4802, 0.8175], ["O", 0.8446, 0.6527, 0.9606], ["O", 0.5036, 0.0486, 0.6494], ["O", 0.1834, 0.0351, 0.6869], ["O", 0.0912, 0.0393, 0.8667], ["O", 0.7789, 0.4224, 0.8048], ["Al", 0.1691, 0.6795, 0.6639], ["O", 0.8517, 0.3773, 0.7523], ["Al", 0.4978, 0.8597, 0.7791], ["Al", 0.0198, 0.3329, 0.6665], ["Al", 0.8461, 0.2698, 0.7249], ["N", 0.5042, 0.008, 0.7561], ["O", 0.8698, 0.1925, 0.902], ["Al", 0.8707, 0.766, 0.7787], ["O", 0.0527, 0.6528, 0.8163], ["O", 0.4166, 0.0871, 0.7014], ["Al", 0.8101, 0.7751, 0.7115], ["N", 0.8397, 0.4909, 0.9173], ["Al", 0.2429, 0.1718, 0.8884], ["O", 0.7006, 0.3277, 0.6494], ["O", 0.8766, 0.1415, 0.7445], ["Al", 0.6528, 0.6447, 0.6591], ["O", 0.6827, 0.6272, 0.9033], ["Al", 0.3373, 0.037, 0.6663], ["Al", 0.1922, 0.5065, 0.9455], ["Ti", 0.5653, 0.4691, 0.7147], ["O", 0.4028, 0.9011, 0.8538], ["O", 0.3276, 0.2044, 0.9595], ["Al", 0.2332, 0.7936, 0.83], ["N", 0.8094, 0.6346, 0.6493], ["Ti", 0.8218, 0.535, 0.878], ["O", 0.5428, 0.5289, 0.7492], ["Al", 0.4474, 0.8206, 0.9405], ["Al", 0.5278, 0.4819, 0.8828], ["Al", 0.2086, 0.5299, 0.7777], ["Ti", 0.0842, 0.7395, 0.7339], ["Al", 0.7799, 0.9592, 0.7391], ["O", 0.1461, 0.6646, 0.7023], ["N", 0.431, 0.9668, 0.9565], ["O", 0.1533, 0.8928, 0.8373], ["O", 0.9191, 0.4724, 0.8608], ["Ti", 0.9859, 0.6504, 0.9395], ["N", 0.6299, 0.651, 0.6988], ["O", 0.1204, 0.1356, 0.7326], ["N", 0.3349, 0.6883, 0.6536], ["N", 0.004, 0.5012, 0.6539], ["Ti", 0.5031, 0.0378, 0.8274], ["O", 0.3903, 0.6627, 0.7768], ["Al", 0.815, 0.9758, 0.6641], ["O", 0.1347, 0.6083, 0.7541], ["O", 0.3405, 0.6606, 0.9607], ["Ti", 0.9273, 0.4886, 0.7825], ["O", 0.4913, 0.4894, 0.6486], ["O", 0.9246, 0.1348, 0.8409], ["O", 0.6127, 0.953, 0.8098], ["O", 0.6941, 0.1745, 0.7035], ["O", 0.9101, 0.7245, 0.8636], ["O", 0.5222, 0.378, 0.9142], ["O", 0.6091, 0.8356, 0.7522], ["O", 0.4053, 0.1181, 0.8103], ["Ti", 0.6611, 0.5114, 0.9393], ["Ti", 0.8259, 0.498, 0.6682], ["Al", 0.0836, 0.2791, 0.8232], ["O", 0.6615, 0.1488, 0.8444], ["Al", 0.5262, 0.0362, 0.7172], ["N", 0.8351, 0.1536, 0.6537], ["O", 0.0483, 0.5314, 0.9586], ["O", 0.6488, 0.4682, 0.8576], ["O", 0.5565, 0.5488, 0.9625], ["O", 0.8785, 0.9123, 0.9016], ["Al", 0.3337, 0.3288, 0.664], ["Al", 0.0016, 0.8704, 0.887], ["Al", 0.1601, 0.1912, 0.9472], ["O", 0.6251, 0.3401, 0.9598], ["O", 0.8198, 0.94, 0.7019], ["O", 0.7875, 0.659, 0.8094], ["O", 0.4987, 0.4122, 0.806], ["O", 0.3669, 0.6196, 0.7148], ["N", 0.064, 0.4248, 0.8034], ["N", 0.6529, 0.8115, 0.6512], ["Al", 0.3723, 0.7506, 0.8757], ["O", 0.3518, 0.1887, 0.6471], ["O", 0.3418, 0.8048, 0.9098], ["Ti", 0.7884, 0.2777, 0.9254], ["O", 0.3889, 0.3293, 0.7009], ["Al", 0.7392, 0.0435, 0.8385], ["N", 0.0231, 0.3527, 0.7068], ["Al", 0.0689, 0.5055, 0.8401], ["Al", 0.1164, 0.0282, 0.8264], ["O", 0.1756, 0.3518, 0.9619], ["O", 0.1952, 0.4132, 0.7503], ["O", 0.6133, 0.1881, 0.9167]]}, "structure_after_r2scan": {"lattice_angstrom": [[9.567, 5.524, 0.0], [-9.567, 5.524, 0.0], [0.0, 0.0, 46.023]], "sites_fractional": [["Ga", 0.9998, 0.4957, 0.611], ["Ga", 0.1675, 0.8318, 0.6104], ["Ga", 0.9965, 0.9925, 0.6095], ["Ga", 0.1669, 0.3298, 0.6122], ["Ga", 0.3334, 0.6643, 0.6121], ["Ga", 0.3333, 0.1654, 0.6074], ["Ga", 0.4955, 0.4943, 0.6071], ["Ga", 0.659, 0.8267, 0.6101], ["Ga", 0.4978, 0.9994, 0.6097], ["Ga", 0.6687, 0.3295, 0.6082], ["Ga", 0.8324, 0.6604, 0.6086], ["Ga", 0.8353, 0.1612, 0.6109], ["N", 0.1661, 0.6637, 0.5964], ["N", 0.3324, 0.9979, 0.5953], ["N", 0.1629, 0.1608, 0.5958], ["N", 0.3308, 0.4982, 0.5956], ["N", 0.4967, 0.8325, 0.5961], ["N", 0.5029, 0.331, 0.5948], ["N", 0.6645, 0.6626, 0.5952], ["N", 0.8304, 0.9934, 0.5961], ["N", 0.6684, 0.1624, 0.5958], ["N", 0.8345, 0.4951, 0.5949], ["N", 0.9993, 0.8285, 0.5957], ["N", 0.9997, 0.3291, 0.5966], ["Ga", 0.1667, 0.6661, 0.5541], ["Ga", 0.3331, 0.9992, 0.5531], ["Ga", 0.1655, 0.1664, 0.5535], ["Ga", 0.3319, 0.5001, 0.5535], ["Ga", 0.4991, 0.8329, 0.5537], ["Ga", 0.5009, 0.3333, 0.5526], ["Ga", 0.6667, 0.6667, 0.5531], ["Ga", 0.8329, 0.9994, 0.5536], ["Ga", 0.6673, 0.1657, 0.5534], ["Ga", 0.8343, 0.4995, 0.553], ["Ga", 0.0004, 0.833, 0.5533], ["Ga", 0.0002, 0.333, 0.5541], ["N", 0.0, 0.5, 0.5393], ["N", 0.1667, 0.8333, 0.5393], ["N", 0.0, 0.0, 0.5393], ["N", 0.1667, 0.3333, 0.5393], ["N", 0.3333, 0.6667, 0.5393], ["N", 0.3333, 0.1667, 0.5393], ["N", 0.5, 0.5, 0.5393], ["N", 0.6667, 0.8333, 0.5393], ["N", 0.5, 0.0, 0.5393], ["N", 0.6667, 0.3333, 0.5393], ["N", 0.8333, 0.6667, 0.5393], ["N", 0.8333, 0.1667, 0.5393], ["Ga", 0.0, 0.5, 0.4968], ["Ga", 0.1667, 0.8333, 0.4968], ["Ga", 0.0, 0.0, 0.4968], ["Ga", 0.1667, 0.3333, 0.4968], ["Ga", 0.3333, 0.6667, 0.4968], ["Ga", 0.3333, 0.1667, 0.4968], ["Ga", 0.5, 0.5, 0.4968], ["Ga", 0.6667, 0.8333, 0.4968], ["Ga", 0.5, 0.0, 0.4968], ["Ga", 0.6667, 0.3333, 0.4968], ["Ga", 0.8333, 0.6667, 0.4968], ["Ga", 0.8333, 0.1667, 0.4968], ["N", 0.1667, 0.6667, 0.4829], ["N", 0.3333, 1.0, 0.4829], ["N", 0.1667, 0.1667, 0.4829], ["N", 0.3333, 0.5, 0.4829], ["N", 0.5, 0.8333, 0.4829], ["N", 0.5, 0.3333, 0.4829], ["N", 0.6667, 0.6667, 0.4829], ["N", 0.8333, 1.0, 0.4829], ["N", 0.6667, 0.1667, 0.4829], ["N", 0.8333, 0.5, 0.4829], ["N", 0.0, 0.8333, 0.4829], ["N", 1.0, 0.3333, 0.4829], ["Ga", 0.1667, 0.6667, 0.4403], ["Ga", 0.3333, 1.0, 0.4403], ["Ga", 0.1667, 0.1667, 0.4403], ["Ga", 0.3333, 0.5, 0.4403], ["Ga", 0.5, 0.8333, 0.4403], ["Ga", 0.5, 0.3333, 0.4403], ["Ga", 0.6667, 0.6667, 0.4403], ["Ga", 0.8333, 1.0, 0.4403], ["Ga", 0.6667, 0.1667, 0.4403], ["Ga", 0.8333, 0.5, 0.4403], ["Ga", 0.0, 0.8333, 0.4403], ["Ga", 1.0, 0.3333, 0.4403], ["N", 0.0, 0.5, 0.4264], ["N", 0.1667, 0.8333, 0.4264], ["N", 0.0, 0.0, 0.4264], ["N", 0.1667, 0.3333, 0.4264], ["N", 0.3333, 0.6667, 0.4264], ["N", 0.3333, 0.1667, 0.4264], ["N", 0.5, 0.5, 0.4264], ["N", 0.6667, 0.8333, 0.4264], ["N", 0.5, 0.0, 0.4264], ["N", 0.6667, 0.3333, 0.4264], ["N", 0.8333, 0.6667, 0.4264], ["N", 0.8333, 0.1667, 0.4264], ["Ga", 0.0, 0.5, 0.3839], ["Ga", 0.1667, 0.8333, 0.3839], ["Ga", 0.0, 0.0, 0.3839], ["Ga", 0.1667, 0.3333, 0.3839], ["Ga", 0.3333, 0.6667, 0.3839], ["Ga", 0.3333, 0.1667, 0.3839], ["Ga", 0.5, 0.5, 0.3839], ["Ga", 0.6667, 0.8333, 0.3839], ["Ga", 0.5, 0.0, 0.3839], ["Ga", 0.6667, 0.3333, 0.3839], ["Ga", 0.8333, 0.6667, 0.3839], ["Ga", 0.8333, 0.1667, 0.3839], ["N", 0.1667, 0.6667, 0.37], ["N", 0.3333, 1.0, 0.37], ["N", 0.1667, 0.1667, 0.37], ["N", 0.3333, 0.5, 0.37], ["N", 0.5, 0.8333, 0.37], ["N", 0.5, 0.3333, 0.37], ["N", 0.6667, 0.6667, 0.37], ["N", 0.8333, 1.0, 0.37], ["N", 0.6667, 0.1667, 0.37], ["N", 0.8333, 0.5, 0.37], ["N", 0.0, 0.8333, 0.37], ["N", 1.0, 0.3333, 0.37], ["H", 0.3333, 1.0, 0.3478], ["H", 0.1667, 0.1667, 0.3478], ["H", 0.3333, 0.5, 0.3478], ["H", 0.5, 0.8333, 0.3478], ["H", 0.6667, 0.6667, 0.3478], ["H", 0.6667, 0.1667, 0.3478], ["H", 0.8333, 0.5, 0.3478], ["H", 0.0, 0.8333, 0.3478], ["H", 1.0, 0.3333, 0.3478], ["Ga", 0.0057, 0.5028, 0.9997], ["Ga", 0.1676, 0.8369, 0.0], ["Ga", 0.0039, 0.0058, 0.9995], ["Ga", 0.1681, 0.336, 0.0023], ["Ga", 0.3352, 0.6691, 0.0011], ["Ga", 0.3337, 0.1746, 0.9994], ["Ga", 0.5033, 0.5043, 0.0002], ["Ga", 0.6693, 0.8377, 0.0064], ["Ga", 0.4905, 0.0021, 0.9957], ["Ga", 0.6624, 0.3328, 0.9991], ["Ga", 0.8378, 0.6698, 0.0009], ["Ga", 0.8307, 0.175, 0.9978], ["N", 0.1696, 0.6703, 0.0145], ["N", 0.3308, 0.0056, 0.0136], ["N", 0.1689, 0.1717, 0.0153], ["N", 0.3374, 0.5042, 0.0145], ["N", 0.5014, 0.8386, 0.0131], ["N", 0.5007, 0.3383, 0.0146], ["N", 0.6724, 0.6722, 0.0148], ["N", 0.8345, 0.0082, 0.0128], ["N", 0.6593, 0.1645, 0.0127], ["N", 0.8353, 0.4991, 0.0129], ["N", 0.0002, 0.8371, 0.0141], ["N", 1.0, 0.3357, 0.014], ["Ga", 0.1665, 0.6671, 0.0565], ["Ga", 0.3333, 0.0012, 0.0557], ["Ga", 0.1679, 0.1673, 0.0568], ["Ga", 0.3341, 0.5003, 0.0567], ["Ga", 0.4987, 0.8349, 0.0566], ["Ga", 0.4997, 0.3332, 0.0563], ["Ga", 0.6674, 0.6659, 0.0573], ["Ga", 0.8357, 0.0034, 0.0564], ["Ga", 0.6648, 0.1659, 0.0552], ["Ga", 0.8334, 0.4988, 0.0559], ["Ga", 0.0005, 0.8342, 0.0563], ["Ga", 0.9997, 0.3337, 0.0563], ["N", 0.0, 0.5, 0.0703], ["N", 0.1667, 0.8333, 0.0703], ["N", 0.0, 0.0, 0.0703], ["N", 0.1667, 0.3333, 0.0703], ["N", 0.3333, 0.6667, 0.0703], ["N", 0.3333, 0.1667, 0.0703], ["N", 0.5, 0.5, 0.0703], ["N", 0.6667, 0.8333, 0.0703], ["N", 0.5, 0.0, 0.0703], ["N", 0.6667, 0.3333, 0.0703], ["N", 0.8333, 0.6667, 0.0703], ["N", 0.8333, 0.1667, 0.0703], ["Ga", 0.0, 0.5, 0.1129], ["Ga", 0.1667, 0.8333, 0.1129], ["Ga", 0.0, 0.0, 0.1129], ["Ga", 0.1667, 0.3333, 0.1129], ["Ga", 0.3333, 0.6667, 0.1129], ["Ga", 0.3333, 0.1667, 0.1129], ["Ga", 0.5, 0.5, 0.1129], ["Ga", 0.6667, 0.8333, 0.1129], ["Ga", 0.5, 0.0, 0.1129], ["Ga", 0.6667, 0.3333, 0.1129], ["Ga", 0.8333, 0.6667, 0.1129], ["Ga", 0.8333, 0.1667, 0.1129], ["N", 0.1667, 0.6667, 0.1268], ["N", 0.3333, 1.0, 0.1268], ["N", 0.1667, 0.1667, 0.1268], ["N", 0.3333, 0.5, 0.1268], ["N", 0.5, 0.8333, 0.1268], ["N", 0.5, 0.3333, 0.1268], ["N", 0.6667, 0.6667, 0.1268], ["N", 0.8333, 1.0, 0.1268], ["N", 0.6667, 0.1667, 0.1268], ["N", 0.8333, 0.5, 0.1268], ["N", 0.0, 0.8333, 0.1268], ["N", 1.0, 0.3333, 0.1268], ["Ga", 0.1667, 0.6667, 0.1693], ["Ga", 0.3333, 1.0, 0.1693], ["Ga", 0.1667, 0.1667, 0.1693], ["Ga", 0.3333, 0.5, 0.1693], ["Ga", 0.5, 0.8333, 0.1693], ["Ga", 0.5, 0.3333, 0.1693], ["Ga", 0.6667, 0.6667, 0.1693], ["Ga", 0.8333, 1.0, 0.1693], ["Ga", 0.6667, 0.1667, 0.1693], ["Ga", 0.8333, 0.5, 0.1693], ["Ga", 0.0, 0.8333, 0.1693], ["Ga", 1.0, 0.3333, 0.1693], ["N", 0.0, 0.5, 0.1832], ["N", 0.1667, 0.8333, 0.1832], ["N", 0.0, 0.0, 0.1832], ["N", 0.1667, 0.3333, 0.1832], ["N", 0.3333, 0.6667, 0.1832], ["N", 0.3333, 0.1667, 0.1832], ["N", 0.5, 0.5, 0.1832], ["N", 0.6667, 0.8333, 0.1832], ["N", 0.5, 0.0, 0.1832], ["N", 0.6667, 0.3333, 0.1832], ["N", 0.8333, 0.6667, 0.1832], ["N", 0.8333, 0.1667, 0.1832], ["Ga", 0.0, 0.5, 0.2257], ["Ga", 0.1667, 0.8333, 0.2257], ["Ga", 0.0, 0.0, 0.2257], ["Ga", 0.1667, 0.3333, 0.2257], ["Ga", 0.3333, 0.6667, 0.2257], ["Ga", 0.3333, 0.1667, 0.2257], ["Ga", 0.5, 0.5, 0.2257], ["Ga", 0.6667, 0.8333, 0.2257], ["Ga", 0.5, 0.0, 0.2257], ["Ga", 0.6667, 0.3333, 0.2257], ["Ga", 0.8333, 0.6667, 0.2257], ["Ga", 0.8333, 0.1667, 0.2257], ["N", 0.1667, 0.6667, 0.2396], ["N", 0.3333, 1.0, 0.2396], ["N", 0.1667, 0.1667, 0.2396], ["N", 0.3333, 0.5, 0.2396], ["N", 0.5, 0.8333, 0.2396], ["N", 0.5, 0.3333, 0.2396], ["N", 0.6667, 0.6667, 0.2396], ["N", 0.8333, 1.0, 0.2396], ["N", 0.6667, 0.1667, 0.2396], ["N", 0.8333, 0.5, 0.2396], ["N", 0.0, 0.8333, 0.2396], ["N", 1.0, 0.3333, 0.2396], ["H", 0.3333, 1.0, 0.2618], ["H", 0.1667, 0.1667, 0.2618], ["H", 0.3333, 0.5, 0.2618], ["H", 0.5, 0.8333, 0.2618], ["H", 0.6667, 0.6667, 0.2618], ["H", 0.6667, 0.1667, 0.2618], ["H", 0.8333, 0.5, 0.2618], ["H", 0.0, 0.8333, 0.2618], ["H", 1.0, 0.3333, 0.2618], ["Ti", 0.6555, 0.7763, 0.8961], ["O", 0.9882, 0.8847, 0.8046], ["O", 0.837, 0.8281, 0.7492], ["O", 0.9363, 0.6544, 0.7625], ["Al", 0.1744, 0.5234, 0.721], ["O", 0.7329, 0.4589, 0.703], ["Al", 0.0483, 0.8803, 0.671], ["N", 0.1999, 0.9079, 0.7437], ["N", 0.47, 0.6337, 0.8794], ["O", 0.1418, 0.8109, 0.9608], ["Al", 0.9717, 0.7379, 0.8271], ["Ti", 0.2555, 0.0946, 0.7244], ["Ti", 0.4734, 0.7341, 0.6798], ["O", 0.9635, 0.765, 0.7019], ["Ti", 0.3539, 0.9973, 0.772], ["N", 0.3201, 0.0764, 0.9096], ["O", 0.5174, 0.8934, 0.6971], ["O", 0.2095, 0.4979, 0.909], ["Ti", 0.2797, 0.9155, 0.929], ["Al", 0.3668, 0.2434, 0.797], ["O", 0.2276, 0.6456, 0.8533], ["O", 0.1381, 0.3792, 0.8547], ["N", 0.1724, 0.3238, 0.6528], ["O", 0.3656, 0.1718, 0.7606], ["O", 0.0252, 0.0413, 0.9618], ["Al", 0.4834, 0.6413, 0.7446], ["Ti", 0.933, 0.0798, 0.885], ["O", 0.077, 0.7858, 0.9101], ["Al", 0.4801, 0.2092, 0.9326], ["N", 0.1943, 0.1919, 0.8124], ["Al", 0.0648, 0.2457, 0.7347], ["O", 0.6074, 0.8292, 0.9287], ["Al", 0.674, 0.1595, 0.6643], ["O", 0.3502, 0.3442, 0.8764], ["O", 0.7206, 0.9279, 0.8692], ["Al", 0.2765, 0.4568, 0.8795], ["O", 0.3484, 0.8526, 0.7995], ["O", 0.9564, 0.949, 0.6503], ["O", 0.122, 0.1826, 0.9096], ["O", 0.8268, 0.2281, 0.9605], ["N", 0.178, 0.8449, 0.6522], ["Al", 0.6687, 0.4725, 0.8178], ["O", 0.8463, 0.6471, 0.9605], ["O", 0.502, 0.0453, 0.6496], ["O", 0.1828, 0.0298, 0.6873], ["O", 0.0958, 0.0309, 0.867], ["O", 0.7829, 0.4137, 0.8059], ["Al", 0.1668, 0.6741, 0.6642], ["O", 0.8505, 0.367, 0.7531], ["Al", 0.4984, 0.8488, 0.7791], ["Al", 0.0185, 0.3272, 0.6666], ["Al", 0.8443, 0.2616, 0.7252], ["N", 0.5015, 0.9967, 0.7563], ["O", 0.8723, 0.182, 0.9017], ["Al", 0.8735, 0.7577, 0.7792], ["O", 0.0571, 0.6421, 0.8168], ["O", 0.415, 0.0823, 0.7022], ["Al", 0.8101, 0.7662, 0.7121], ["N", 0.8466, 0.4856, 0.9176], ["Al", 0.2464, 0.1653, 0.8882], ["O", 0.7006, 0.3226, 0.6492], ["O", 0.8749, 0.1326, 0.7444], ["Al", 0.6498, 0.6377, 0.6598], ["O", 0.686, 0.6207, 0.9039], ["Al", 0.3365, 0.0343, 0.6668], ["Al", 0.1965, 0.5036, 0.9452], ["Ti", 0.5661, 0.46, 0.7153], ["O", 0.4075, 0.8899, 0.8541], ["O", 0.3291, 0.199, 0.9593], ["Al", 0.2372, 0.783, 0.8306], ["N", 0.8056, 0.6272, 0.6494], ["Ti", 0.8258, 0.5234, 0.8779], ["O", 0.5405, 0.5195, 0.7495], ["Al", 0.4523, 0.8174, 0.9405], ["Al", 0.5323, 0.4767, 0.8831], ["Al", 0.2094, 0.5196, 0.7776], ["Ti", 0.0807, 0.7277, 0.7339], ["Al", 0.7805, 0.9504, 0.7394], ["O", 0.1443, 0.6553, 0.7025], ["N", 0.4357, 0.9643, 0.9564], ["O", 0.1566, 0.8815, 0.8383], ["O", 0.9227, 0.46, 0.8611], ["Ti", 0.9895, 0.645, 0.9393], ["N", 0.63, 0.642, 0.6994], ["O", 0.1186, 0.1262, 0.7335], ["N", 0.3326, 0.6837, 0.6532], ["N", 0.0031, 0.4962, 0.6536], ["Ti", 0.5068, 0.0277, 0.8277], ["O", 0.3904, 0.6534, 0.7764], ["Al", 0.813, 0.9692, 0.6646], ["O", 0.1328, 0.5976, 0.7544], ["O", 0.3436, 0.6579, 0.9607], ["Ti", 0.9296, 0.4781, 0.783], ["O", 0.4891, 0.4862, 0.6483], ["O", 0.9272, 0.122, 0.8408], ["O", 0.6154, 0.9412, 0.8097], ["O", 0.6922, 0.168, 0.7037], ["O", 0.9137, 0.7132, 0.8639], ["O", 0.5294, 0.3726, 0.9141], ["O", 0.6084, 0.8275, 0.7516], ["O", 0.4076, 0.1072, 0.8108], ["Ti", 0.6648, 0.5078, 0.9396], ["Ti", 0.8252, 0.492, 0.6681], ["Al", 0.0871, 0.2678, 0.8233], ["O", 0.667, 0.1375, 0.8442], ["Al", 0.5246, 0.0299, 0.7175], ["N", 0.8335, 0.1475, 0.6537], ["O", 0.0538, 0.5291, 0.9589], ["O", 0.6525, 0.462, 0.8578], ["O", 0.5571, 0.5445, 0.9622], ["O", 0.8841, 0.9037, 0.9014], ["Al", 0.3338, 0.3266, 0.6641], ["Al", 0.0064, 0.861, 0.8867], ["Al", 0.163, 0.1871, 0.9469], ["O", 0.6254, 0.3354, 0.9599], ["O", 0.8184, 0.9306, 0.7022], ["O", 0.7912, 0.6515, 0.8101], ["O", 0.5033, 0.4014, 0.8059], ["O", 0.366, 0.6133, 0.7145], ["N", 0.0662, 0.4128, 0.8034], ["N", 0.6506, 0.8052, 0.6516], ["Al", 0.375, 0.7406, 0.8762], ["O", 0.3498, 0.1848, 0.6474], ["O", 0.3463, 0.8005, 0.9099], ["Ti", 0.7952, 0.2713, 0.9246], ["O", 0.3926, 0.3299, 0.7004], ["Al", 0.7419, 0.0301, 0.8381], ["N", 0.0203, 0.3446, 0.7068], ["Al", 0.0725, 0.4949, 0.84], ["Al", 0.1223, 0.0182, 0.8266], ["O", 0.1787, 0.3485, 0.9617], ["O", 0.1948, 0.4049, 0.7496], ["O", 0.6201, 0.1849, 0.9165]]}, "definitions": "The barrier for holes is the channel's valence edge less the insulator's, and that for electrons is the insulator's conduction edge less the channel's. By our own rule, the glass's valence edge passes over one filled level for every 20 anions, which in oxides usually puts it 0.2 to 0.7 eV under the highest, and with nitrogen can put it further. Its conduction edge passes over up to as many empty levels that are spread over fewer than ten atoms.", "run_times": ["r²SCAN and HSE06 on the channel's crystal (4 atoms): 11 s on 16 vCPUs (Intel Xeon).", "melt, quench and vibrations of the glass with PET-MAD, 6 runs (125 atoms): 2,879 to 2,995 s each on 4 vCPUs (AMD EPYC).", "r²SCAN relaxation of the glass in the DFT code, 6 runs (125 atoms): 216 to 622 s each on 16 vCPUs (Intel Xeon).", "levels of the glass in the DFT code, once with HSE06 and twice with dielectric-dependent PBE0, 6 runs (125 atoms): 297 to 568 s each on 16 vCPUs (Intel Xeon).", "melt and quench of the insulator on the channel with PET-MAD, 10 runs (301 atoms): 1,548 to 1,839 s each on 16 vCPUs (AMD EPYC).", "r²SCAN relaxation of the stack in the DFT code, 10 runs (391 atoms): 313 to 808 s each on 16 vCPUs (Intel Xeon)."]}